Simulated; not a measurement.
{"formula": "Sc2PdZn", "space_group": "Fm-3m", "property": "optical response and colour of a metal", "method": {"name": "r²SCAN", "program": "dft", "known_error": "In our tests on 21 metals, its reflectance near 633 nm missed the measured one by 4 percentage points in the median, but by 19 to 28 in copper, TiN and AuAl₂, and in an earlier test by 38 in VN."}, "notes": ["The spectrum is that of independent particles, without local fields or spin–orbit coupling. The free electrons' damping isn't calculated, but taken as 0.1 eV. The transitions between bands are smeared by 0.1 eV, and their lifetimes, which would smooth peaks and dips, are left out.", "A reflectance is a flat surface's at normal incidence, and the colour is that of its mirror reflection in daylight. They and ε are means over polarisations. The film is free-standing and has that mean ε, and the sunlight is AM1.5G. The sphere is far smaller than the wavelength, and a value for a range is a mean over photon energy. The dip is the lowest clear local minimum from 390 to 750 nm, and its place is only rough.", "The lowest plasmon is taken as the first energy at which ε₁ rises through zero with an ε₂ under 2, or under 5 if that zero is sharp. The strongest peak of energy loss can lie far higher. Over 8 eV ε₁ often grazes zero, so the plasmon can be many eV wide, and another zero could have counted. Its energy hasn't been tested against measurement."], "structure": {"cell": {"a": 6.625}, "sites": [["Sc", "8c", 0.25, 0.25, 0.25], ["Pd", "4a", 0, 0, 0], ["Zn", "4b", 0.5, 0.5, 0.5]], "relaxed_in": "r²SCAN", "starting_structure": "a calculated one from the Open Quantum Materials Database"}, "values": {"unscreened_plasma_energy_of_free_electrons_eV": 5.09, "lowest_plasmon_eV": 13.04, "interband_onset_eV": null, "reflectance_percent": {"450 nm": 31, "550 nm": 28, "633 nm": 48, "650 nm": 51}, "permittivity_at_633_nm": {"ε1": -3.1, "ε2": 6.4}, "dip_in_reflectance": {"wavelength_nm": 530, "reflectance_percent": 27}, "interband_ε2": {"0.5 eV": 88, "0.75 eV": 19, "1 eV": 8.0, "1.25 eV": 5.5, "1.5 eV": 6.8, "2 eV": 5.8, "3 eV": 8.4, "5 eV": 9.2}, "plasmonic_quality_−ε1/ε2_at_633_nm": 0.48, "colour_CIELAB": {"L*": 64, "a*": 16, "b*": 2, "C*": 16}, "sunlight_absorbed_by_an_opaque_piece_percent": 41, "daylight_through_a_10_nm_film_percent": 57, "absorption_of_a_small_sphere_in_water_um2_per_um3": {"400 to 700 nm": 25, "700 to 1350 nm": 9.8}, "mean_interband_ε2_from_800_to_2500_nm": 16}, "ground_state": {"method": "r²SCAN", "program": "dft", "energy_above_hull_meV_per_atom": 17, "magnetic_order": "none"}, "notes_on_the_results": {"notes": ["The mean ε₁ first rises through zero at 2.19 eV, but with an ε₂ of 5.2 that is too damped to count as a plasmon. The lowest zero that is sharp, or has little loss, is the plasmon at 13.04 eV.", "Up to 8 eV, the mean ε₂ of the transitions between bands has local peaks of 7.8 at 1.7 eV, 11 at 4.2 eV and 12 at 5.3 eV. It is already over 1 at 0.3 eV, the lowest energy that is looked at, so no onset is given. A clear window, in which it stays under 1 just above the plasmon, is looked for only where the plasmon lies under 5 eV.", "Between 0.5 and 5 eV, a small sphere of it in water absorbs with its most prominent peak at 2.06 eV, where its cross-section for each volume is 36 μm² per μm³ and ε is −1.8 + 5.7i. By 5 eV that cross-section has risen further, to 44. The sphere's plasmon needs ε₁ near −3.5 and a small ε₂.", "The remaining notes are on the crystal's structure and ground state.", "The crystal lies 17 meV per atom above another structure of this formula, one from OQMD in space group P4/mmm."]}, "run_times": {"this_property": ["r²SCAN single point with independent-particle optics (4 atoms, 9×9×9 k-mesh, 64 bands, k·p interpolation between the k-points): 28 s on 4 vCPUs (Intel Xeon)."]}}